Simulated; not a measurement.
{"formula": "Bi2(SeO3)2(SeO4)", "space_group": "C2/c", "property": "point defect", "of": {"defect": "Bi vacancy"}, "method": {"name": "r²SCAN supercell at one k-point, searched from several starting structures in PBEsol, corrected for its size, and set against HSE06's band edges", "program": "VASP 6.6.1, with our DFT code for the band edges and the permittivity, and pydefect 0.10.1 for the correction", "known_error": "This sort of defect wasn't checked systematically, but donors' levels deeper than 0.1 eV were 0.4 eV from measured ones on average, and anion vacancies' 0.6 eV; formation energies were 0.5 eV off for Schottky and Frenkel pairs, nearly all in halides, and a like calculation of neutral oxygen vacancies was 0.8 eV off."}, "notes": ["Charges from +3 to −3 were calculated, in a supercell of 90 atoms whose images lie 9.7 Å apart. There, at one mean-value k-point, away from Γ, VASP relaxed 22 defect structures with PBEsol, and then, with r²SCAN, the best at each charge that the defect held. A relaxation stops, often at its first step in the second functional, once it is predicted to gain under 4 meV more in the first or 8 meV in the second, and that gain is counted. One that runs out of steps may have up to 50 meV left. The size correction (after Kumagai and Oba) uses a static permittivity of 12 to 22 by axis.", "The band edges are HSE06's, by our DFT code, 5.0 eV apart. Aligned by the mean electrostatic potential, HSE06's valence-band top lies 0.58 eV below r²SCAN's, and its conduction-band bottom 0.38 eV above r²SCAN's, whose gap is 4.03 eV with the supercell's settings. These values leave out spin–orbit coupling, which narrows the ground state's gap by 0.41 eV. Unless it is said below, a deep level stays put while those edges move, so its depth changes by that edge's shift.", "Only the nearest neighbours are listed, so longer bonds may be left out.", "The remaining notes are on the crystal's structure and ground state.", "With spin–orbit coupling a gap in r²SCAN is usually too narrow, so it needn't be nearer the real one than the gap without."], "caution": "Some of these results are doubtful; see the notes after them.", "values": {"stable_charges": null, "transition_levels": null, "formation_energy_with_fermi_level_at_valence_band_top_eV": null, "formation_energy_with_fermi_level_in_mid_gap_eV": null}, "structure": {"cell": {"a": 15.994, "b": 7.568, "c": 8.089, "beta": 112.99}, "sites": [["Bi", "8f", 0.18, 0.1536, 0.1505], ["Se", "4e", 0, 0.8911, 0.25], ["Se", "8f", 0.1261, 0.4271, 0.4675], ["O", "8f", 0.0196, 0.2282, 0.9318], ["O", "8f", 0.0927, 0.0121, 0.305], ["O", "8f", 0.1294, 0.3747, 0.2654], ["O", "8f", 0.1914, 0.2711, 0.6112], ["O", "8f", 0.2053, 0.3995, 0.0185]], "relaxed_in": "r²SCAN", "starting_structure": "a measured one from the Crystallography Open Database"}, "ground_state": {"method": "r²SCAN", "program": "our DFT code", "energy_above_hull_meV_per_atom": 0, "magnetic_order": "none"}, "notes_on_the_results": {"notes": ["The defect's levels aren't settled, since at a charge of +3 a run didn't finish or didn't settle.", "The study goes on without counting those runs of the defect, so none of the numbers below is settled. That leaves no calculated state at a charge of +3, though one there may be stable. It may lie far lower, so any formation energy below may be far too high, and any charge beyond those that were calculated is a guess. As the Fermi level rises through the gap, the defect's charge goes from +1 to −1, then −3. (+1/−1) lies 1.37 eV above the valence-band top and 3.62 eV below the conduction-band bottom. It takes more than one electron at once, but there the charge 0 lies 0.09 eV higher with its hole self-trapped (and its self-interaction taken out), so near that a negative U isn't shown. (−1/−3) lies 1.79 eV above the valence-band top and 3.20 eV below the conduction-band bottom. It takes more than one electron at once (negative U), and there the charge −2 lies 0.22 eV higher.", "At a charge of +1, one O atom nearby moves 1.4 Å, and then has 1 O at 1.43 Å, while 5 other O atoms move 0.8 to 1.1 Å. At a charge of −1, one O atom nearby moves 1.4 Å, and then has 1 O at 1.43 Å. At a charge of −3, its 5 nearest O (at first 2.21 to 2.55 Å away) move by 0.1 to 0.3 Å outwards.", "Formation energy, not settled: 0.57 eV with the Fermi level in mid-gap (1.74 eV at the valence-band top and −6.91 eV at the conduction-band bottom), with a chemical potential, counted from the element at 0 K, of −3.58 eV for Bi, in equilibrium with solid SeO₂ from the Materials Project and solid Bi₂(SeO₃)₃ from the Materials Project. By these energies the crystal can't form from O₂ at 1000 K and 1 bar (−1.10 eV for O), so the growth that needs the least of that gas is taken, whether or not it is the best. Under the conditions that favour it least, it costs 0.67 eV more. Where the energy is below zero, the defect would form until it had moved the Fermi level.", "At a charge of −1 the defect can capture an electron from the conduction-band bottom, which frees 2.99 eV. Its luminescence isn't settled, since its levels aren't, so these numbers are only for information. The atoms then move, by 8.1 amu^½ Å in mass-weighted distance, and give 2.86 eV to phonons, so the emission peaks at 0.13 eV. Of that relaxation, 0.20 eV is the correction for the cell's size, mostly for the ions' polarisation beyond it. The motion and its forces are only those within the cell. By the forces that set off that motion, the phonons' mean energy is 27 meV, and so the Huang–Rhys factor is 105. That makes the band 0.66 eV wide at half its height in the cold, and 0.94 eV at 300 K. The two states' parabolas cross 0.00 eV up, which is the classical barrier to capture without light. Any error in HSE06's gap passes into these energies. This capture is at the level (−1/−2), 2.00 eV above the valence-band top and 2.99 eV below the conduction-band bottom. That isn't among the levels above, since the state at a charge of −2 misses being stable by 0.22 eV where it comes nearest. In that state, with one unpaired electron and 68% of the atoms' spin on two O, its 5 nearest O (at first 2.21 to 2.55 Å away) move by up to 0.4 Å outwards and 0.2 Å inwards.", "At a charge of +3 at least one starting structure didn't settle, or rearranged the whole cell, and is left out.", "The remaining notes are on the crystal's structure and ground state.", "The ground state's band edges weren't searched for again with spin–orbit coupling, so its gap with that may be too wide.", "Without spin–orbit coupling, a wide gap in r²SCAN of an oxide of Bi is typically within about 10% of the measured edge of absorption."]}, "run_times": {"this_property": ["Our DFT code, r²SCAN single point (30 atoms, 3×3×3 k-mesh): 13 s on 4 vCPUs (AMD EPYC 9R45).", "Our DFT code, HSE06 single point with band energies (30 atoms, 16 k-points, bands at 3 k-points): 1.7 min on 16 vCPUs (AMD EPYC).", "Our DFT code, r²SCAN single point with band energies (30 atoms, 48 k-points, bands at 4 k-points): 16 s on 4 vCPUs (AMD EPYC 9R45).", "Our DFT code, r²SCAN DFPT Γ-point phonons, permittivity and Born charges with their ground state (30 atoms, 3×3×3 k-mesh, 3×3×3 k-mesh for the density and further k-points of its own for the field's response): 75 s on 16 vCPUs (AMD EPYC).", "pydefect, finite-size charge corrections, 37 runs: 2 to 6 s each on 4 vCPUs (AMD EPYC), summing to 1.7 min.", "Its runs, timed or not, include those on the perfect crystal, and any on an element, but not those behind its hull of competing phases."]}}